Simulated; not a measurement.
{"formula": "Hf6Fe5Ga", "space_group": "Immm", "property": "Bader charges", "method": {"name": "r²SCAN, with Bader's analysis of the density", "program": "our DFT code", "known_error": "In our tests on over 100 crystals, our DFT code's and VASP's mean charges of an element differed by 0.01 e in the median, and by about 0.3 e at most, in perchlorates, where our DFT code's match a calculation with all the electrons."}, "notes": ["A Bader charge is not an oxidation state: in a salt it's usually smaller, and in an alloy it also counts how the atoms share the space.", "Our own script averages the atoms' charges, and gives any maximum of the density on a bond between two like atoms of a non-metal or metalloid to those atoms.", "Electrons between the atoms, as in an electride, count as an atom's unless the density has a maximum there.", "The values leave out spin–orbit coupling.", "The remaining notes are on the crystal's structure and ground state.", "r²SCAN puts the magnetic metals Cr, Fe and Co too low in energy beside many of their compounds, so one that has been made can seem unstable, most of all where that element is among its competing phases.", "r²SCAN can give a metal moments that are too large, or that the real one lacks, and can choose the wrong order."], "caution": "The crystal's structure or ground state is in some doubt; see the notes after the results.", "values": {"mean_charges_e": {"Hf": 1.25, "Fe": -1.26, "Ga": -1.17}, "mean_basin_volumes_Å3": {"Hf": 14.4, "Fe": 17.5, "Ga": 18.9}}, "structure": {"cell": {"a": 4.516, "b": 6.319, "c": 13.524}, "sites": [["Hf", "4g", 0, 0.2395, 0], ["Hf", "8l", 0, 0.2548, 0.3296], ["Fe", "2b", 0, 0.5, 0.5], ["Fe", "4i", 0, 0, 0.168], ["Fe", "4j", 0.5, 0, 0.3387], ["Ga", "2c", 0.5, 0.5, 0]], "relaxed_in": "r²SCAN", "starting_structure": "a calculated one from the Alexandria database"}, "ground_state": {"method": "r²SCAN", "program": "our DFT code", "energy_above_hull_meV_per_atom": 104, "magnetic_order": "antiferromagnetic", "kind_of_order_is_decided_in_this_method": false}, "notes_on_the_results": {"notes": ["The remaining notes are on the crystal's structure and ground state.", "The magnetic order is undecided, since the lowest states are too close to rank with confidence."]}, "run_times": {"this_property": ["Our DFT code, r²SCAN single point with Bader charges (24 atoms, 240 k-points, spin-polarised): 4.3 min on 16 vCPUs (Intel Xeon)."]}}